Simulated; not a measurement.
{"formula": "C17H13N3O", "space_group": "P-1", "property": "relaxed structure and formation energy", "method": {"name": "r²SCAN+rVV10", "program": "dft", "known_error": "On molecular and organic crystals with hydrogen in our tests, none with a Hubbard U, it put 14 formation energies 0.1 eV per atom below their measured enthalpies, and made volumes 5% too small, on average. Its competing phases and elements may have used any of our builds. Put on one zero, their energies agreed within 0.13 meV per atom in nine of ten, but about one magnetic run in fifty ended in another state."}, "notes": ["The hull is built from a list of measured and predicted phases of these elements, in the same method. Most of those were relaxed by a learned potential and then loosely by DFT, which in a few left the potential's cell as it was.", "The formation energy leaves out zero-point energy, which matters with so much hydrogen, and in our tests those of compounds rich in N–H bonds lay 0.06 to 0.19 eV per atom below their measured enthalpies.", "The cohesive energy is relative to free atoms, and not to free molecules.", "An organic compound can lie far above the hull and still keep, since its bonds change only over high barriers.", "The groups are judged by their atoms' distances, and leave out bonds to metals.", "A label such as C1 counts that element's sites, in the structure's order.", "The formation energy is relative to graphite, H₂ molecules, O₂ molecules and N₂ molecules.", "Our list of phases has no other structure of this formula, so none was compared."], "caution": "Some of these results are doubtful; see the notes after them.", "values": {"formation_energy_eV_per_atom": 0.008, "energy_above_hull_meV_per_atom": 252, "cohesive_energy_eV_per_atom": 5.25, "band_gap_eV": 1.57, "gap_is_direct": true, "least_direct_gap_eV": 1.57, "density_g_per_cm3": 1.4, "volume_Å3_per_atom": 9.57, "magnetic_order": "none", "covalent_groups_of_non_metals_per_formula_unit": {"C17H13N3O": 1}, "dimensions_of_bonding": 0, "is_polar": false, "nearest_neighbours_Å": {"H–N": 1.02, "C–H": 1.08, "C–N": 1.16, "C–O": 1.33, "C–C": 1.36}, "neighbours": {"C1, C2, C4, C5, C6, C9, C13 and C16": "1 H at 1.08 Å and 2 C at 1.36 to 1.45 Å (C–C–C 105 to 121°)", "C3, C8 and C11": "3 C at 1.38 to 1.47 Å", "C7 and C12": "1 N at 1.38 to 1.40 Å and 2 C at 1.38 to 1.45 Å", "C10": "1 H at 1.08 Å, 1 N at 1.35 Å and 1 C at 1.39 Å (N–C–C 108°)", "C14": "1 N at 1.16 Å and 1 C at 1.42 Å (N–C–C 179°)", "C15": "3 H at 1.09 Å and 1 O at 1.43 Å", "C17": "1 N at 1.31 Å, 1 O at 1.33 Å and 1 C at 1.44 Å", "H1, H2, H3, H4, H5, H6, H7, H8, H9, H11, H12 and H13": "1 C at 1.08 to 1.09 Å", "H10": "1 N at 1.02 Å, facing 1 N at 2.05 Å (N–H···N 122°)", "O": "2 C at 1.33 and 1.43 Å (115° apart)", "N1": "1 H at 1.02 Å and 2 C at 1.35 and 1.38 Å (C–N–C 110°)", "N2": "2 C at 1.31 and 1.40 Å (105° apart)", "N3": "1 C at 1.16 Å"}, "lowest_mixture_of_other_formulas": [{"formula": "C", "share_of_atoms": 0.485}, {"formula": "NH3", "space_group": "P2_13", "share_of_atoms": 0.235, "formation_energy_eV_per_atom": -0.365, "structure_is_from": "the Materials Project"}, {"formula": "NH3·H2O", "space_group": "Pbca", "share_of_atoms": 0.206, "formation_energy_eV_per_atom": -0.675}, {"formula": "CH4", "space_group": "I-43m", "share_of_atoms": 0.073, "formation_energy_eV_per_atom": -0.258, "structure_is_from": "the Materials Project"}], "energy_above_that_mixture_meV_per_atom": 252}, "structure": {"cell": {"a": 8.513, "b": 9.245, "c": 9.827, "alpha": 63.95, "beta": 69.65, "gamma": 78.97}, "sites": [["C", "2i", 0.0216, 0.1474, 0.1972], ["C", "2i", 0.0099, 0.2143, 0.5944], ["C", "2i", 0.0372, 0.7985, 0.249], ["C", "2i", 0.0451, 0.2938, 0.7846], ["C", "2i", 0.0655, 0.3066, 0.1415], ["C", "2i", 0.1354, 0.314, 0.4762], ["C", "2i", 0.1521, 0.0702, 0.1155], ["C", "2i", 0.1628, 0.9118, 0.1195], ["C", "2i", 0.1699, 0.3944, 0.6679], ["C", "2i", 0.2218, 0.3239, 0.0281], ["C", "2i", 0.2162, 0.4045, 0.5129], ["C", "2i", 0.2781, 0.867, 0.0035], ["C", "2i", 0.3102, 0.7079, 0.0019], ["C", "2i", 0.349, 0.5035, 0.3946], ["C", "2i", 0.3989, 0.8805, 0.4218], ["C", "2i", 0.4309, 0.722, 0.8633], ["C", "2i", 0.4695, 0.8901, 0.785], ["H", "2i", 0.0079, 0.5998, 0.8235], ["H", "2i", 0.0139, 0.2812, 0.9056], ["H", "2i", 0.0521, 0.8552, 0.4349], ["H", "2i", 0.0945, 0.906, 0.7191], ["H", "2i", 0.1718, 0.3203, 0.3567], ["H", "2i", 0.2371, 0.4604, 0.6963], ["H", "2i", 0.2519, 0.5992, 0.0953], ["H", "2i", 0.2993, 0.4263, 0.9557], ["H", "2i", 0.3069, 0.8506, 0.5384], ["H", "2i", 0.3718, 0.161, 0.9302], ["H", "2i", 0.3568, 0.8502, 0.345], ["H", "2i", 0.4886, 0.6302, 0.8192], ["H", "2i", 0.5185, 0.8162, 0.4322], ["O", "2i", 0.4176, 0.0509, 0.3569], ["N", "2i", 0.2719, 0.1821, 0.0143], ["N", "2i", 0.3832, 0.9758, 0.8659], ["N", "2i", 0.4585, 0.583, 0.2984]], "relaxed_in": "r²SCAN+rVV10", "before_relaxation": {"source": "a measured one from the Crystallography Open Database", "space_group": "P-1", "cell": {"a": 8.839, "b": 9.321, "c": 10.025, "alpha": 63.78, "beta": 68.16, "gamma": 78.08}, "sites": [["C", "2i", 0.014, 0.146, 0.2007], ["C", "2i", 0.0149, 0.2221, 0.5888], ["C", "2i", 0.0278, 0.7977, 0.2548], ["C", "2i", 0.0569, 0.284, 0.7813], ["C", "2i", 0.0575, 0.3037, 0.1462], ["C", "2i", 0.1387, 0.3199, 0.4726], ["C", "2i", 0.1426, 0.0679, 0.1227], ["C", "2i", 0.1552, 0.9088, 0.1267], ["C", "2i", 0.1806, 0.3824, 0.6659], ["C", "2i", 0.211, 0.3187, 0.0373], ["C", "2i", 0.222, 0.4001, 0.5111], ["C", "2i", 0.2702, 0.8614, 0.0159], ["C", "2i", 0.3001, 0.7031, 0.0127], ["C", "2i", 0.3543, 0.4993, 0.3922], ["C", "2i", 0.396, 0.8968, 0.403], ["C", "2i", 0.4216, 0.7145, 0.8793], ["C", "2i", 0.4642, 0.8806, 0.803], ["H", "2i", 0.0071, 0.6151, 0.8216], ["H", "2i", 0.0291, 0.2718, 0.8867], ["H", "2i", 0.0419, 0.8323, 0.4375], ["H", "2i", 0.0853, 0.8991, 0.7228], ["H", "2i", 0.1669, 0.3323, 0.367], ["H", "2i", 0.2371, 0.4376, 0.6918], ["H", "2i", 0.2442, 0.6095, 0.0903], ["H", "2i", 0.2713, 0.4127, 0.9808], ["H", "2i", 0.3091, 0.8675, 0.5046], ["H", "2i", 0.35, 0.1572, 0.95], ["H", "2i", 0.3653, 0.8714, 0.3318], ["H", "2i", 0.4692, 0.6318, 0.843], ["H", "2i", 0.4976, 0.8366, 0.4178], ["O", "2i", 0.4195, 0.0656, 0.337], ["N", "2i", 0.2617, 0.1768, 0.0244], ["N", "2i", 0.3807, 0.9673, 0.8805], ["N", "2i", 0.4607, 0.5775, 0.2976]]}}, "measured": ["Measured at 100 K: a = 8.839 Å, b = 9.321 Å, c = 10.025 Å, α = 63.78°, β = 68.16° and γ = 78.08° (Halper et al., Dalton transactions, 2007; COD 7005061). The relaxed volume is 5.3% smaller. In the measured cell, the relaxed fractional coordinates put every atom but H within 0.19 Å of its measured place, and every H within 0.30 Å. A measured place of H is often rough, above all where it was found with X-rays, which hardly see H and put it too near the atom that it is bonded to."], "notes_on_the_results": {"notes": ["DFT reaches this structure both by itself and after a learned potential has taken the relaxation's first steps. No distortion of lower symmetry was looked for, except any that an order of spins or orbitals brings, so the crystal may be unstable against one.", "Its volume ends 5% smaller than in the measured structure from which it began. The calculation leaves out thermal and zero-point expansion.", "The strongest bonds, judged by their lengths, form separate C₁₇H₁₃ON₃ groups, and the shortest contact between those is H–H at 2.21 Å. Between atoms other than H it is C–N at 3.18 Å.", "No moments survive from a start with parallel spins.", "The band gap is direct, at the zone-boundary point k = (0, 0.5, 0.5). Here k is in the reciprocal axes of the conventional cell.", "In our tests on crystals of molecules, so narrow a gap in r²SCAN+rVV10 was typically 25 to 40% narrower than HSE06's, which may itself be too narrow."]}, "run_times": {"relaxation_and_ground_state": ["The learned potential PET-MAD, first guess at the structure, which DFT may not use (68 atoms): 62 s on 4 vCPUs (AMD EPYC).", "r²SCAN+rVV10 single point, 2 runs (68 atoms, 18 k-points, spin-polarised): 29 to 36 s each on 16 vCPUs (Intel Xeon).", "r²SCAN+rVV10 relaxation, 4 runs (68 atoms): from 16 s (18 k-points, 2 steps) to 49 s (12 k-points, 14 steps) on 16 vCPUs, summing to 2.3 min.", "r²SCAN+rVV10 single point with band energies, 3 runs (68 atoms, 18 k-points): from 24 s (bands at 30 k-points) to 47 s (bands at 96 k-points) on 16 vCPUs (Intel Xeon), summing to 99 s.", "Together these used 85 vCPU-minutes."]}}